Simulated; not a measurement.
{"formula": "ScHfIrZn", "space_group": "F-43m", "property": "orbital make-up of the electronic states", "method": {"name": "r²SCAN, with Löwdin's projections of the states", "program": "our DFT code", "known_error": "In our tests on 61 crystals, our DFT code and VASP agreed within 0.05 eV on a centre and 1 point on a share nine times in ten, but another choice of orbitals often changes a share by 10 to 60% of itself, and typically moves a centre by 0.1 eV, or by 0.3 for an early metal's d and 0.7 for a metal's p."}, "notes": ["Our DFT code projects the states on free atoms' orbitals, made orthogonal by Löwdin's method, and our own script averages over energy, so counts and shares are approximate.", "A shell's centre is the mean energy of the middle 80% of its filled states, over all its element's atoms, and its marks are the means around their 10% and 90% points. Its count includes its share of the bonds, so a formally empty shell has one too.", "In our tests against measurement (in arXiv:1505.05245 and arXiv:2007.11150), r²SCAN put the d states of Zn and Cd 1.6 to 3.2 eV too high.", "Energies are from the Fermi level, and states are counted down to −12 eV, or −17 for Sc 3d, Hf 5d and Zn 3d. A shell may have gaps between its marks, so its centre is a mean and needn't be a level. Weight in a distant band can pull a mark far out, and the centre too.", "Densities of states are of both spins, and are converged to about 5%, except beside narrow peaks and in dips. Those at the Fermi level are averaged over about 0.1 eV, so beside a steep edge they take in its tail.", "The rest of the states lies in shells that aren't named, such as most elements' outer s, or in no orbital, as between the atoms. Most metals' empty p shells aren't projected on, so their neighbours' counts and shares take in part of that weight.", "The d shell of Sc is wide enough to take in part of the neighbours' states, so its weight in the filled states and at the Fermi level can be too high.", "These states are calculated without spin–orbit coupling, which would split Hf 5d and Ir 5d."], "structure": {"cell": {"a": 6.54}, "sites": [["Sc", "4a", 0, 0, 0], ["Hf", "4b", 0.5, 0.5, 0.5], ["Ir", "4c", 0.25, 0.25, 0.25], ["Zn", "4d", 0.75, 0.75, 0.75]], "relaxed_in": "r²SCAN", "starting_structure": "a calculated one from the Alexandria database"}, "values": {"filled_shells": {"Sc 3d": {"electrons_per_atom": 2.0, "centre_eV": -2.58, "lower_mark_eV": -5.2, "upper_mark_eV": -0.4}, "Hf 5d": {"electrons_per_atom": 3.3, "centre_eV": -2.67, "lower_mark_eV": -5.4, "upper_mark_eV": -0.4}, "Ir 5d": {"electrons_per_atom": 8.0, "centre_eV": -3.3, "lower_mark_eV": -4.3, "upper_mark_eV": -2.0}, "Zn 3d": {"electrons_per_atom": 9.9, "centre_eV": -7.68, "lower_mark_eV": -7.8, "upper_mark_eV": -7.6}}, "states_at_the_fermi_level_per_eV_per_atom": 0.39, "mean_states_per_eV_per_atom_in_ranges_from_the_fermi_level": {"−1.5 to 0 eV": 0.54, "−0.3 to 0 eV": 0.48, "0 to 0.3 eV": 0.32, "0 to 1.5 eV": 0.97}, "shares_at_the_fermi_level_percent": {"Hf 5d": 39, "Sc 3d": 24, "Ir 5d": 14, "Zn 3d": 1, "the rest": 21}, "states_at_the_fermi_level_per_eV_per_atom_of_its_element": {"Sc 3d": 0.38, "Hf 5d": 0.61, "Ir 5d": 0.22, "Zn 3d": 0.011}}, "ground_state": {"method": "r²SCAN", "program": "our DFT code", "energy_above_hull_meV_per_atom": 49, "magnetic_order": "none"}, "notes_on_the_results": {"notes": ["Within 1.5 eV of the Fermi level the density of states, per eV and atom and averaged over about 0.1 eV, is highest (2.04) at +1.35 eV. Within 1.5 eV of the Fermi level it is lowest (0.30) at +0.10 eV."]}, "run_times": {"this_property": ["Our DFT code, r²SCAN single point with density of states (4 atoms, 10×10×10 k-mesh, 17×17×17 k-mesh for the density of states): 22 s on 4 vCPUs (AMD EPYC)."]}}